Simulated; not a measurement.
{"formula": "C12H18BaN8O10", "space_group": "C2", "property": "infrared spectrum", "method": {"name": "r²SCAN+rVV10, from the harmonic vibrations at Γ and the Born charges, with the response to a field in r²SCAN", "program": "dft", "known_error": "In our tests of r²SCAN on 200 measured infrared and Raman lines of 41 crystals, half of the frequencies were within 1.6% and nine in ten within 7%, soft ones worst, but no intensity was compared with a measurement."}, "notes": ["By symmetry, the optical modes are 72A + 72B, seen in both Raman and infrared spectra.", "Only a few kinds of bond are examined in naming a mode's motion, so it may also stretch others.", "The lines are at their harmonic, transverse frequencies. Stability away from Γ wasn't calculated. Intensities are areas, averaged over directions and for a mole of the formula as it's written. A relative one has the largest as 100. Brackets give the direction of the field that is absorbed. Only the main shares of the kinetic energy are given.", "Harmonic stretches of bonds to H lie several per cent above the real ones.", "The remaining notes are on the crystal's structure and ground state.", "The gap in r²SCAN+rVV10 is typically 20 to 30% too narrow, by our tests."], "caution": "Some of these results are doubtful; see the notes after them.", "structure": {"cell": {"a": 24.65, "b": 4.641, "c": 8.18, "beta": 103.92}, "sites": [["Ba", "2a", 0, 0.0157, 0], ["C", "4c", 0.0459, 0.4013, 0.3202], ["C", "4c", 0.0859, 0.5329, 0.4742], ["C", "4c", 0.1433, 0.579, 0.4379], ["C", "4c", 0.1857, 0.6966, 0.5834], ["C", "4c", 0.2228, 0.9868, 0.7855], ["C", "4c", 0.2387, 0.5977, 0.6521], ["O", "4c", 0.0213, 0.1706, 0.3399], ["O", "4c", 0.0408, 0.5307, 0.1826], ["O", "4c", 0.0831, 0.7609, 0.8668], ["O", "4c", 0.1218, 0.0471, 0.0711], ["O", "4c", 0.1677, 0.6765, 1.0123], ["N", "4c", 0.0897, 0.346, 0.6246], ["N", "4c", 0.1251, 0.8257, 0.9845], ["N", "4c", 0.1764, 0.9416, 0.668], ["N", "4c", 0.2386, 0.2845, 0.2203], ["H", "4c", 0.052, 0.243, 0.6153], ["H", "4c", 0.0683, 0.7403, 0.4991], ["H", "4c", 0.0971, 0.4721, 0.7322], ["H", "4c", 0.1215, 0.1871, 0.6368], ["H", "4c", 0.137, 0.7236, 0.3293], ["H", "4c", 0.1584, 0.3741, 0.3996], ["H", "4c", 0.199, 0.273, 0.1467], ["H", "4c", 0.2302, 0.161, 0.875], ["H", "4c", 0.2385, 0.9171, 0.3795]], "relaxed_in": "r²SCAN+rVV10", "starting_structure": "a measured one from the Crystallography Open Database"}, "values": {"infrared_active_lines": 144, "strongest_line_cm-1": 2659, "its_intensity_km_per_mol": 2985, "total_intensity_km_per_mol": 22391, "highest_polar_longitudinal_frequency_cm-1": 3498, "lines": [{"frequency_cm-1": 45, "symmetry": "B (⊥ b)", "relative_intensity": 0, "raman_active": true, "kinetic_energy": "O 67%, N 18%"}, {"frequency_cm-1": 49, "symmetry": "A (∥ b)", "relative_intensity": 0, "raman_active": true, "kinetic_energy": "O 76%"}, {"frequency_cm-1": 58, "symmetry": "A (∥ b)", "relative_intensity": 0, "raman_active": true, "kinetic_energy": "Ba 28%, C 25%, O 22%"}, {"frequency_cm-1": 61, "symmetry": "B (⊥ b)", "relative_intensity": 0, "raman_active": true, "kinetic_energy": "C 34%, O 25%, N 23%"}, {"frequency_cm-1": 71, "symmetry": "A (∥ b)", "relative_intensity": 0, "raman_active": true, "kinetic_energy": "O 57%, C 16%, N 15%"}, {"frequency_cm-1": 76, "symmetry": "B (⊥ b)", "relative_intensity": 0, "raman_active": true, "kinetic_energy": "O 46%, C 26%, N 17%"}, {"frequency_cm-1": 82, "symmetry": "B (⊥ b)", "relative_intensity": 0, "raman_active": true, "kinetic_energy": "O 46%, C 21%, N 17%"}, {"frequency_cm-1": 89, "symmetry": "B (⊥ b)", "relative_intensity": 0, "raman_active": true, "kinetic_energy": "O 70%, N 16%"}, {"frequency_cm-1": 92, "symmetry": "A (∥ b)", "relative_intensity": 0, "raman_active": true, "kinetic_energy": "O 64%, N 18%, C 15%"}, {"frequency_cm-1": 94, "symmetry": "A (∥ b)", "relative_intensity": 0, "raman_active": true, "kinetic_energy": "C 43%, O 23%, N 18%"}, {"frequency_cm-1": 95, "symmetry": "A (∥ b)", "relative_intensity": 0, "raman_active": true, "kinetic_energy": "O 49%, C 26%, N 18%"}, {"frequency_cm-1": 102, "symmetry": "A (∥ b)", "relative_intensity": 0, "raman_active": true, "kinetic_energy": "O 44%, C 24%, N 19%"}, {"frequency_cm-1": 103, "symmetry": "B (⊥ b)", "relative_intensity": 0, "raman_active": true, "kinetic_energy": "C 40%, N 26%", "motion": "bends C₆H₉O₂N₃ groups"}, {"frequency_cm-1": 110, "symmetry": "B (⊥ b)", "relative_intensity": 0, "raman_active": true, "kinetic_energy": "O 47%, C 20%, N 18%"}, {"frequency_cm-1": 117, "symmetry": "B (⊥ b)", "relative_intensity": 0, "raman_active": true, "kinetic_energy": "O 64%, C 18%", "motion": "turns C₆H₉O₂N₃ groups"}, {"frequency_cm-1": 125, "symmetry": "A (∥ b)", "relative_intensity": 0, "raman_active": true, "kinetic_energy": "N 35%, C 31%, O 26%"}, {"frequency_cm-1": 132, "symmetry": "A (∥ b)", "relative_intensity": 0, "raman_active": true, "kinetic_energy": "O 51%, N 27%, C 18%"}, {"frequency_cm-1": 134, "symmetry": "B (⊥ b)", "relative_intensity": 2, "raman_active": true, "kinetic_energy": "O 62%"}, {"frequency_cm-1": 142, "symmetry": "B (⊥ b)", "relative_intensity": 0, "raman_active": true, "kinetic_energy": "Ba 41%, C 22%, N 18%"}, {"frequency_cm-1": 145, "symmetry": "A (∥ b)", "relative_intensity": 3, "raman_active": true, "kinetic_energy": "O 56%, C 20%, Ba 16%"}, {"frequency_cm-1": 157, "symmetry": "B (⊥ b)", "relative_intensity": 1, "raman_active": true, "kinetic_energy": "O 71%"}, {"frequency_cm-1": 163, "symmetry": "A (∥ b)", "relative_intensity": 0, "raman_active": true, "kinetic_energy": "O 66%, C 17%"}, {"frequency_cm-1": 166, "symmetry": "B (⊥ b)", "relative_intensity": 3, "raman_active": true, "kinetic_energy": "O 63%, Ba 15%"}, {"frequency_cm-1": 169, "symmetry": "A (∥ b)", "relative_intensity": 0, "raman_active": true, "kinetic_energy": "O 64%, N 21%"}, {"frequency_cm-1": 179, "symmetry": "A (∥ b)", "relative_intensity": 0, "raman_active": true, "kinetic_energy": "O 62%, N 23%"}, {"frequency_cm-1": 183, "symmetry": "B (⊥ b)", "relative_intensity": 2, "raman_active": true, "kinetic_energy": "O 62%, N 16%", "motion": "bends C₆H₉O₂N₃ groups"}, {"frequency_cm-1": 186, "symmetry": "B (⊥ b)", "relative_intensity": 0, "raman_active": true, "kinetic_energy": "O 59%, N 21%"}, {"frequency_cm-1": 201, "symmetry": "A (∥ b)", "relative_intensity": 0, "raman_active": true, "kinetic_energy": "O 53%, N 26%, C 16%", "motion": "bends C₆H₉O₂N₃ groups"}, {"frequency_cm-1": 210, "symmetry": "A (∥ b)", "relative_intensity": 0, "raman_active": true, "kinetic_energy": "C 32%, N 31%, O 28%", "motion": "bends C₆H₉O₂N₃ groups"}, {"frequency_cm-1": 210, "symmetry": "B (⊥ b)", "relative_intensity": 0, "raman_active": true, "kinetic_energy": "N 40%, C 35%, O 16%", "motion": "bends C₆H₉O₂N₃ groups"}, {"frequency_cm-1": 226, "symmetry": "B (⊥ b)", "relative_intensity": 2, "raman_active": true, "kinetic_energy": "N 35%, O 30%, C 20%"}, {"frequency_cm-1": 232, "symmetry": "A (∥ b)", "relative_intensity": 6, "raman_active": true, "kinetic_energy": "O 39%, N 29%, C 17%"}, {"frequency_cm-1": 246, "symmetry": "B (⊥ b)", "relative_intensity": 4, "raman_active": true, "kinetic_energy": "O 44%, C 25%, N 21%", "motion": "bends C₆H₉O₂N₃ groups"}, {"frequency_cm-1": 252, "symmetry": "A (∥ b)", "relative_intensity": 0, "raman_active": true, "kinetic_energy": "O 43%, C 30%, N 21%", "motion": "bends C₆H₉O₂N₃ groups"}, {"frequency_cm-1": 321, "symmetry": "B (⊥ b)", "relative_intensity": 2, "raman_active": true, "kinetic_energy": "C 51%, N 25%, H 20%", "motion": "bends C₆H₉O₂N₃ groups"}, {"frequency_cm-1": 332, "symmetry": "A (∥ b)", "relative_intensity": 0, "raman_active": true, "kinetic_energy": "C 52%, H 21%, N 21%", "motion": "bends C₆H₉O₂N₃ groups"}, {"frequency_cm-1": 350, "symmetry": "A (∥ b)", "relative_intensity": 0, "raman_active": true, "kinetic_energy": "N 37%, O 29%, H 20%", "motion": "bends C₆H₉O₂N₃ groups"}, {"frequency_cm-1": 351, "symmetry": "B (⊥ b)", "relative_intensity": 5, "raman_active": true, "kinetic_energy": "N 35%, O 29%, H 20%", "motion": "bends C₆H₉O₂N₃ groups"}, {"frequency_cm-1": 372, "symmetry": "B (⊥ b)", "relative_intensity": 3, "raman_active": true, "kinetic_energy": "C 36%, H 25%, N 24%", "motion": "bends C₆H₉O₂N₃ groups"}, {"frequency_cm-1": 377, "symmetry": "A (∥ b)", "relative_intensity": 3, "raman_active": true, "kinetic_energy": "C 37%, N 27%, H 24%", "motion": "bends C₆H₉O₂N₃ groups"}, {"frequency_cm-1": 441, "symmetry": "B (⊥ b)", "relative_intensity": 1, "raman_active": true, "kinetic_energy": "C 39%, H 32%, O 15%", "motion": "bends C₆H₉O₂N₃ groups"}, {"frequency_cm-1": 448, "symmetry": "A (∥ b)", "relative_intensity": 0, "raman_active": true, "kinetic_energy": "C 41%, H 30%, N 15%", "motion": "bends C₆H₉O₂N₃ groups"}, {"frequency_cm-1": 500, "symmetry": "A (∥ b)", "relative_intensity": 0, "raman_active": true, "kinetic_energy": "H 82%", "motion": "bends C₆H₉O₂N₃ groups"}, {"frequency_cm-1": 514, "symmetry": "B (⊥ b)", "relative_intensity": 2, "raman_active": true, "kinetic_energy": "H 84%", "motion": "bends C₆H₉O₂N₃ groups"}, {"frequency_cm-1": 533, "symmetry": "B (⊥ b)", "relative_intensity": 4, "raman_active": true, "kinetic_energy": "O 38%, N 29%, C 18%", "motion": "bends C₆H₉O₂N₃ groups"}, {"frequency_cm-1": 536, "symmetry": "A (∥ b)", "relative_intensity": 0, "raman_active": true, "kinetic_energy": "O 39%, N 28%, H 17%", "motion": "bends C₆H₉O₂N₃ groups"}, {"frequency_cm-1": 630, "symmetry": "B (⊥ b)", "relative_intensity": 5, "raman_active": true, "kinetic_energy": "N 38%, C 37%, H 24%", "motion": "bends C₆H₉O₂N₃ groups"}, {"frequency_cm-1": 634, "symmetry": "A (∥ b)", "relative_intensity": 0, "raman_active": true, "kinetic_energy": "C 43%, N 34%, H 21%", "motion": "bends C₆H₉O₂N₃ groups"}, {"frequency_cm-1": 663, "symmetry": "B (⊥ b)", "relative_intensity": 0, "raman_active": true, "kinetic_energy": "C 52%, O 17%, H 17%", "motion": "bends C₆H₉O₂N₃ groups"}, {"frequency_cm-1": 666, "symmetry": "A (∥ b)", "relative_intensity": 2, "raman_active": true, "kinetic_energy": "C 50%, N 18%, H 16%", "motion": "bends C₆H₉O₂N₃ groups"}, {"frequency_cm-1": 686, "symmetry": "B (⊥ b)", "relative_intensity": 1, "raman_active": true, "kinetic_energy": "C 55%, O 18%", "motion": "bends C₆H₉O₂N₃ groups"}, {"frequency_cm-1": 689, "symmetry": "A (∥ b)", "relative_intensity": 0, "raman_active": true, "kinetic_energy": "C 54%, O 20%", "motion": "bends C₆H₉O₂N₃ groups"}, {"frequency_cm-1": 715, "symmetry": "A (∥ b)", "relative_intensity": 0, "raman_active": true, "kinetic_energy": "O 92%", "motion": "bends NO₃ groups"}, {"frequency_cm-1": 715, "symmetry": "B (⊥ b)", "relative_intensity": 0, "raman_active": true, "kinetic_energy": "O 91%", "motion": "bends NO₃ groups"}, {"frequency_cm-1": 721, "symmetry": "A (∥ b)", "relative_intensity": 0, "raman_active": true, "kinetic_energy": "C 63%, H 18%", "motion": "bends C₆H₉O₂N₃ groups"}, {"frequency_cm-1": 722, "symmetry": "B (⊥ b)", "relative_intensity": 0, "raman_active": true, "kinetic_energy": "C 65%, H 16%", "motion": "bends C₆H₉O₂N₃ groups"}, {"frequency_cm-1": 737, "symmetry": "B (⊥ b)", "relative_intensity": 0, "raman_active": true, "kinetic_energy": "O 91%", "motion": "bends NO₃ groups"}, {"frequency_cm-1": 739, "symmetry": "A (∥ b)", "relative_intensity": 0, "raman_active": true, "kinetic_energy": "O 92%", "motion": "bends NO₃ groups"}, {"frequency_cm-1": 784, "symmetry": "A (∥ b)", "relative_intensity": 3, "raman_active": true, "kinetic_energy": "H 77%, C 20%", "motion": "bends C₆H₉O₂N₃ groups"}, {"frequency_cm-1": 795, "symmetry": "B (⊥ b)", "relative_intensity": 6, "raman_active": true, "kinetic_energy": "H 69%, C 18%", "motion": "bends C₆H₉O₂N₃ groups"}, {"frequency_cm-1": 805, "symmetry": "B (⊥ b)", "relative_intensity": 2, "raman_active": true, "kinetic_energy": "H 80%, C 18%", "motion": "bends C₆H₉O₂N₃ groups"}, {"frequency_cm-1": 810, "symmetry": "A (∥ b)", "relative_intensity": 3, "raman_active": true, "kinetic_energy": "H 42%, C 30%, O 16%", "motion": "bends C₆H₉O₂N₃ groups"}, {"frequency_cm-1": 817, "symmetry": "B (⊥ b)", "relative_intensity": 1, "raman_active": true, "kinetic_energy": "C 57%, O 30%", "motion": "bends C₆H₉O₂N₃ groups"}, {"frequency_cm-1": 818, "symmetry": "A (∥ b)", "relative_intensity": 0, "raman_active": true, "kinetic_energy": "N 46%, O 23%, C 22%", "motion": "bends NO₃ groups"}, {"frequency_cm-1": 822, "symmetry": "B (⊥ b)", "relative_intensity": 2, "raman_active": true, "kinetic_energy": "N 70%, O 21%", "motion": "bends NO₃ groups"}, {"frequency_cm-1": 828, "symmetry": "A (∥ b)", "relative_intensity": 2, "raman_active": true, "kinetic_energy": "H 49%, N 26%", "motion": "bends C₆H₉O₂N₃ groups"}, {"frequency_cm-1": 853, "symmetry": "A (∥ b)", "relative_intensity": 0, "raman_active": true, "kinetic_energy": "H 72%, C 24%", "motion": "bends C₆H₉O₂N₃ groups"}, {"frequency_cm-1": 862, "symmetry": "B (⊥ b)", "relative_intensity": 0, "raman_active": true, "kinetic_energy": "C 44%, H 34%, N 18%", "motion": "bends C₆H₉O₂N₃ groups"}, {"frequency_cm-1": 865, "symmetry": "A (∥ b)", "relative_intensity": 0, "raman_active": true, "kinetic_energy": "C 45%, H 33%, N 19%", "motion": "bends C₆H₉O₂N₃ groups"}, {"frequency_cm-1": 882, "symmetry": "B (⊥ b)", "relative_intensity": 0, "raman_active": true, "kinetic_energy": "H 81%", "motion": "bends C₆H₉O₂N₃ groups"}, {"frequency_cm-1": 943, "symmetry": "B (⊥ b)", "relative_intensity": 4, "raman_active": true, "kinetic_energy": "C 49%, O 26%, H 24%"}, {"frequency_cm-1": 943, "symmetry": "A (∥ b)", "relative_intensity": 1, "raman_active": true, "kinetic_energy": "C 48%, O 25%, H 23%"}, {"frequency_cm-1": 954, "symmetry": "A (∥ b)", "relative_intensity": 0, "raman_active": true, "kinetic_energy": "N 47%, C 34%, H 18%", "motion": "bends C₆H₉O₂N₃ groups"}, {"frequency_cm-1": 954, "symmetry": "B (⊥ b)", "relative_intensity": 0, "raman_active": true, "kinetic_energy": "N 49%, C 34%, H 17%", "motion": "bends C₆H₉O₂N₃ groups"}, {"frequency_cm-1": 984, "symmetry": "B (⊥ b)", "relative_intensity": 3, "raman_active": true, "kinetic_energy": "C 43%, H 36%, N 19%", "motion": "bends C₆H₉O₂N₃ groups"}, {"frequency_cm-1": 986, "symmetry": "A (∥ b)", "relative_intensity": 0, "raman_active": true, "kinetic_energy": "C 41%, H 33%, N 24%", "motion": "bends C₆H₉O₂N₃ groups"}, {"frequency_cm-1": 1012, "symmetry": "A (∥ b)", "relative_intensity": 0, "raman_active": true, "kinetic_energy": "C 37%, H 31%, N 29%", "motion": "bends C₆H₉O₂N₃ groups"}, {"frequency_cm-1": 1016, "symmetry": "B (⊥ b)", "relative_intensity": 1, "raman_active": true, "kinetic_energy": "N 36%, C 35%, H 28%"}, {"frequency_cm-1": 1072, "symmetry": "B (⊥ b)", "relative_intensity": 0, "raman_active": true, "kinetic_energy": "O 96%", "motion": "stretches N–O symmetrically"}, {"frequency_cm-1": 1072, "symmetry": "A (∥ b)", "relative_intensity": 0, "raman_active": true, "kinetic_energy": "O 95%", "motion": "stretches N–O symmetrically"}, {"frequency_cm-1": 1094, "symmetry": "B (⊥ b)", "relative_intensity": 5, "raman_active": true, "kinetic_energy": "C 54%, H 31%"}, {"frequency_cm-1": 1094, "symmetry": "A (∥ b)", "relative_intensity": 1, "raman_active": true, "kinetic_energy": "C 61%, H 23%"}, {"frequency_cm-1": 1098, "symmetry": "A (∥ b)", "relative_intensity": 0, "raman_active": true, "kinetic_energy": "H 57%, C 33%", "motion": "bends C₆H₉O₂N₃ groups"}, {"frequency_cm-1": 1099, "symmetry": "B (⊥ b)", "relative_intensity": 1, "raman_active": true, "kinetic_energy": "H 50%, C 40%", "motion": "bends C₆H₉O₂N₃ groups"}, {"frequency_cm-1": 1136, "symmetry": "A (∥ b)", "relative_intensity": 7, "raman_active": true, "kinetic_energy": "H 57%, C 21%, N 20%", "motion": "bends C₆H₉O₂N₃ groups"}, {"frequency_cm-1": 1138, "symmetry": "B (⊥ b)", "relative_intensity": 0, "raman_active": true, "kinetic_energy": "H 67%, C 17%, N 15%", "motion": "bends C₆H₉O₂N₃ groups"}, {"frequency_cm-1": 1151, "symmetry": "A (∥ b)", "relative_intensity": 0, "raman_active": true, "kinetic_energy": "H 79%, C 17%", "motion": "bends C₆H₉O₂N₃ groups"}, {"frequency_cm-1": 1156, "symmetry": "B (⊥ b)", "relative_intensity": 0, "raman_active": true, "kinetic_energy": "H 70%, C 21%", "motion": "bends C₆H₉O₂N₃ groups"}, {"frequency_cm-1": 1172, "symmetry": "A (∥ b)", "relative_intensity": 2, "raman_active": true, "kinetic_energy": "H 80%", "motion": "bends C₆H₉O₂N₃ groups"}, {"frequency_cm-1": 1173, "symmetry": "B (⊥ b)", "relative_intensity": 4, "raman_active": true, "kinetic_energy": "H 81%", "motion": "bends C₆H₉O₂N₃ groups"}, {"frequency_cm-1": 1230, "symmetry": "B (⊥ b)", "relative_intensity": 3, "raman_active": true, "kinetic_energy": "H 68%, C 24%", "motion": "bends C₆H₉O₂N₃ groups"}, {"frequency_cm-1": 1233, "symmetry": "A (∥ b)", "relative_intensity": 0, "raman_active": true, "kinetic_energy": "H 69%, C 23%", "motion": "bends C₆H₉O₂N₃ groups"}, {"frequency_cm-1": 1263, "symmetry": "A (∥ b)", "relative_intensity": 0, "raman_active": true, "kinetic_energy": "H 60%, C 27%", "motion": "bends C₆H₉O₂N₃ groups"}, {"frequency_cm-1": 1266, "symmetry": "B (⊥ b)", "relative_intensity": 0, "raman_active": true, "kinetic_energy": "H 58%, C 29%", "motion": "bends C₆H₉O₂N₃ groups"}, {"frequency_cm-1": 1281, "symmetry": "B (⊥ b)", "relative_intensity": 0, "raman_active": true, "kinetic_energy": "H 53%, C 34%", "motion": "bends C₆H₉O₂N₃ groups"}, {"frequency_cm-1": 1284, "symmetry": "A (∥ b)", "relative_intensity": 2, "raman_active": true, "kinetic_energy": "H 48%, C 37%", "motion": "bends C₆H₉O₂N₃ groups"}, {"frequency_cm-1": 1308, "symmetry": "A (∥ b)", "relative_intensity": 0, "raman_active": true, "kinetic_energy": "H 54%, C 30%", "motion": "bends C₆H₉O₂N₃ groups"}, {"frequency_cm-1": 1310, "symmetry": "B (⊥ b)", "relative_intensity": 6, "raman_active": true, "kinetic_energy": "H 49%, C 31%, N 17%", "motion": "bends C₆H₉O₂N₃ groups"}, {"frequency_cm-1": 1334, "symmetry": "B (⊥ b)", "relative_intensity": 47, "raman_active": true, "kinetic_energy": "N 56%, O 23%", "motion": "stretches N–O antisymmetrically"}, {"frequency_cm-1": 1335, "symmetry": "A (∥ b)", "relative_intensity": 21, "raman_active": true, "kinetic_energy": "N 67%, O 26%", "motion": "stretches N–O antisymmetrically"}, {"frequency_cm-1": 1339, "symmetry": "B (⊥ b)", "relative_intensity": 2, "raman_active": true, "kinetic_energy": "C 47%, N 31%, H 19%", "motion": "stretches C–N"}, {"frequency_cm-1": 1340, "symmetry": "A (∥ b)", "relative_intensity": 1, "raman_active": true, "kinetic_energy": "C 56%, H 22%, N 21%", "motion": "stretches C–N antisymmetrically"}, {"frequency_cm-1": 1354, "symmetry": "A (∥ b)", "relative_intensity": 0, "raman_active": true, "kinetic_energy": "H 59%, C 26%", "motion": "bends C₆H₉O₂N₃ groups"}, {"frequency_cm-1": 1357, "symmetry": "B (⊥ b)", "relative_intensity": 0, "raman_active": true, "kinetic_energy": "H 56%, C 27%", "motion": "bends C₆H₉O₂N₃ groups"}, {"frequency_cm-1": 1376, "symmetry": "B (⊥ b)", "relative_intensity": 3, "raman_active": true, "kinetic_energy": "H 61%, C 32%", "motion": "bends C₆H₉O₂N₃ groups"}, {"frequency_cm-1": 1377, "symmetry": "A (∥ b)", "relative_intensity": 0, "raman_active": true, "kinetic_energy": "H 58%, C 34%", "motion": "bends C₆H₉O₂N₃ groups"}, {"frequency_cm-1": 1423, "symmetry": "B (⊥ b)", "relative_intensity": 19, "raman_active": true, "kinetic_energy": "C 56%, O 30%", "motion": "stretches C–O symmetrically"}, {"frequency_cm-1": 1424, "symmetry": "A (∥ b)", "relative_intensity": 15, "raman_active": true, "kinetic_energy": "C 49%, O 27%", "motion": "stretches C–O symmetrically"}, {"frequency_cm-1": 1431, "symmetry": "B (⊥ b)", "relative_intensity": 21, "raman_active": true, "kinetic_energy": "N 56%, O 18%", "motion": "stretches N–O antisymmetrically"}, {"frequency_cm-1": 1448, "symmetry": "A (∥ b)", "relative_intensity": 3, "raman_active": true, "kinetic_energy": "N 41%, C 26%, H 20%"}, {"frequency_cm-1": 1460, "symmetry": "A (∥ b)", "relative_intensity": 0, "raman_active": true, "kinetic_energy": "H 85%", "motion": "bends C₆H₉O₂N₃ groups"}, {"frequency_cm-1": 1461, "symmetry": "B (⊥ b)", "relative_intensity": 0, "raman_active": true, "kinetic_energy": "H 87%", "motion": "bends C₆H₉O₂N₃ groups"}, {"frequency_cm-1": 1476, "symmetry": "B (⊥ b)", "relative_intensity": 19, "raman_active": true, "kinetic_energy": "N 48%, H 23%, C 18%"}, {"frequency_cm-1": 1477, "symmetry": "A (∥ b)", "relative_intensity": 2, "raman_active": true, "kinetic_energy": "N 49%, H 18%, C 17%"}, {"frequency_cm-1": 1511, "symmetry": "B (⊥ b)", "relative_intensity": 3, "raman_active": true, "kinetic_energy": "C 55%, H 23%, N 21%", "motion": "stretches C–N"}, {"frequency_cm-1": 1517, "symmetry": "A (∥ b)", "relative_intensity": 2, "raman_active": true, "kinetic_energy": "C 50%, H 24%, N 24%", "motion": "stretches C–N"}, {"frequency_cm-1": 1543, "symmetry": "B (⊥ b)", "relative_intensity": 34, "raman_active": true, "kinetic_energy": "H 60%, C 23%", "motion": "bends C₆H₉O₂N₃ groups"}, {"frequency_cm-1": 1554, "symmetry": "A (∥ b)", "relative_intensity": 9, "raman_active": true, "kinetic_energy": "H 82%", "motion": "bends C₆H₉O₂N₃ groups"}, {"frequency_cm-1": 1588, "symmetry": "B (⊥ b)", "relative_intensity": 14, "raman_active": true, "kinetic_energy": "C 50%, H 31%"}, {"frequency_cm-1": 1591, "symmetry": "A (∥ b)", "relative_intensity": 0, "raman_active": true, "kinetic_energy": "C 82%", "motion": "stretches C–C antisymmetrically"}, {"frequency_cm-1": 1596, "symmetry": "B (⊥ b)", "relative_intensity": 0, "raman_active": true, "kinetic_energy": "C 75%, H 17%", "motion": "stretches C–C antisymmetrically"}, {"frequency_cm-1": 1617, "symmetry": "A (∥ b)", "relative_intensity": 29, "raman_active": true, "kinetic_energy": "C 67%, O 27%", "motion": "stretches C–O antisymmetrically"}, {"frequency_cm-1": 1658, "symmetry": "A (∥ b)", "relative_intensity": 3, "raman_active": true, "kinetic_energy": "H 95%", "motion": "bends C₆H₉O₂N₃ groups"}, {"frequency_cm-1": 1669, "symmetry": "B (⊥ b)", "relative_intensity": 5, "raman_active": true, "kinetic_energy": "H 90%", "motion": "bends C₆H₉O₂N₃ groups"}, {"frequency_cm-1": 1694, "symmetry": "B (⊥ b)", "relative_intensity": 0, "raman_active": true, "kinetic_energy": "H 93%", "motion": "bends C₆H₉O₂N₃ groups"}, {"frequency_cm-1": 1694, "symmetry": "A (∥ b)", "relative_intensity": 0, "raman_active": true, "kinetic_energy": "H 94%", "motion": "bends C₆H₉O₂N₃ groups"}, {"frequency_cm-1": 2644, "symmetry": "B (⊥ b)", "relative_intensity": 89, "raman_active": true, "kinetic_energy": "H 91%", "motion": "stretches N–H"}, {"frequency_cm-1": 2659, "symmetry": "A (∥ b)", "relative_intensity": 100, "raman_active": true, "kinetic_energy": "H 91%", "motion": "stretches N–H"}, {"frequency_cm-1": 3026, "symmetry": "A (∥ b)", "relative_intensity": 0, "raman_active": true, "kinetic_energy": "H 95%", "motion": "stretches C–H symmetrically"}, {"frequency_cm-1": 3026, "symmetry": "B (⊥ b)", "relative_intensity": 0, "raman_active": true, "kinetic_energy": "H 95%", "motion": "stretches C–H symmetrically"}, {"frequency_cm-1": 3045, "symmetry": "B (⊥ b)", "relative_intensity": 0, "raman_active": true, "kinetic_energy": "H 92%", "motion": "stretches C–H"}, {"frequency_cm-1": 3046, "symmetry": "A (∥ b)", "relative_intensity": 0, "raman_active": true, "kinetic_energy": "H 92%", "motion": "stretches C–H"}, {"frequency_cm-1": 3080, "symmetry": "B (⊥ b)", "relative_intensity": 0, "raman_active": true, "kinetic_energy": "H 91%", "motion": "stretches C–H antisymmetrically"}, {"frequency_cm-1": 3080, "symmetry": "A (∥ b)", "relative_intensity": 0, "raman_active": true, "kinetic_energy": "H 91%", "motion": "stretches C–H antisymmetrically"}, {"frequency_cm-1": 3169, "symmetry": "B (⊥ b)", "relative_intensity": 56, "raman_active": true, "kinetic_energy": "H 93%", "motion": "stretches N–H"}, {"frequency_cm-1": 3169, "symmetry": "A (∥ b)", "relative_intensity": 21, "raman_active": true, "kinetic_energy": "H 94%", "motion": "stretches N–H"}, {"frequency_cm-1": 3266, "symmetry": "A (∥ b)", "relative_intensity": 0, "raman_active": true, "kinetic_energy": "H 91%", "motion": "stretches C–H"}, {"frequency_cm-1": 3266, "symmetry": "B (⊥ b)", "relative_intensity": 10, "raman_active": true, "kinetic_energy": "H 91%", "motion": "stretches C–H"}, {"frequency_cm-1": 3269, "symmetry": "B (⊥ b)", "relative_intensity": 41, "raman_active": true, "kinetic_energy": "H 93%", "motion": "stretches N–H"}, {"frequency_cm-1": 3271, "symmetry": "A (∥ b)", "relative_intensity": 0, "raman_active": true, "kinetic_energy": "H 91%", "motion": "stretches C–H"}, {"frequency_cm-1": 3272, "symmetry": "A (∥ b)", "relative_intensity": 3, "raman_active": true, "kinetic_energy": "H 93%", "motion": "stretches N–H"}, {"frequency_cm-1": 3274, "symmetry": "B (⊥ b)", "relative_intensity": 0, "raman_active": true, "kinetic_energy": "H 91%", "motion": "stretches C–H"}, {"frequency_cm-1": 3488, "symmetry": "A (∥ b)", "relative_intensity": 2, "raman_active": true, "kinetic_energy": "H 92%", "motion": "stretches N–H"}, {"frequency_cm-1": 3491, "symmetry": "B (⊥ b)", "relative_intensity": 42, "raman_active": true, "kinetic_energy": "H 92%", "motion": "stretches N–H"}]}, "ground_state": {"method": "r²SCAN+rVV10", "program": "dft", "energy_above_hull_meV_per_atom": 292, "magnetic_order": "none"}, "notes_on_the_results": {"notes": ["The second strongest line, at 2644 cm⁻¹, is 89% as strong as the strongest, so a small error could make them change places.", "The Born charges, as means over directions and each element's atoms, are 2.72 for Ba, 0.39 for C, −1.25 for O, −0.06 for N and 0.31 for H. A line's dipole needn't follow from the mean Born charges, since their principal values run from −0.39 to 2.59 for C, from −2.39 to −0.36 for O, from −1.26 to 2.86 for N and from −0.09 to 1.70 for H."]}, "run_times": {"this_property": ["r²SCAN+rVV10 finite-difference Γ-point phonons with their ground state (49 atoms, 25 k-points): 17 min on 16 vCPUs (Intel Xeon).", "r²SCAN DFPT permittivity and Born charges with their ground state (49 atoms, 25 k-points, further k-points of its own for the field's response): 35 s on 16 vCPUs (Intel Xeon).", "Together these used 4.8 vCPU-hours."]}}